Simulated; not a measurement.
{"formula": "Cs2ZrF6", "space_group": "P-3m1", "property": "point defect", "of": {"defect": "Sr on Cs's site"}, "method": {"name": "r²SCAN supercell at one k-point, searched from several starting structures in PBEsol, corrected for its size, and set against HSE06's band edges", "program": "VASP 6.6.1, with our DFT code for the band edges and the permittivity, and pydefect 0.10.1 for the correction"}, "notes": ["Charges from +1 to −1 were calculated, in a supercell of 54 atoms whose images lie 10.0 Å apart. There, at one mean-value k-point, away from Γ, VASP relaxed 13 defect structures with PBEsol, and then, with r²SCAN, the best at each charge that the defect held. A relaxation stops, often at its first step in the second functional, once it is predicted to gain under 4 meV more in the first or 8 meV in the second, and that gain is counted. One that runs out of steps may have up to 50 meV left. The size correction (after Kumagai and Oba) uses a static permittivity of 7.5 to 7.6 by axis.", "The remaining notes are on the crystal's structure and ground state.", "The gap of a halide in r²SCAN is typically 25 to 35% too narrow, by our tests."], "caution": "Some of these results are doubtful; see the notes after them.", "values": {"host_band_gap_eV": 9.22, "stable_charges": [1, 0], "further_charges_may_be_stable": true, "transition_levels": [{"charges": "+1/0", "above_valence_band_eV": 7.12, "below_conduction_band_eV": 2.1, "kind": "electron localised at the defect"}], "formation_energy_with_fermi_level_at_valence_band_top_eV": {"+1": -6.0, "0": 1.11, "-1": 10.81}, "formation_energy_with_fermi_level_in_mid_gap_eV": -1.39, "growth_for_these_energies": {"favours_the_defect": "most", "chemical_potentials_from_elements_at_0_K_eV": {"Sr": -2.36, "Cs": -1.09}, "in_equilibrium_with": ["elemental Zr", "solid SrF₂ from the Materials Project", "solid Sr₅Zr₃F₂₂ from the Materials Project"]}, "unpaired_electrons": {"+1": 0, "0": 1}, "capture_of_a_carrier": {"charge_before": 0, "captures": "hole", "zero_phonon_line_eV": 7.12, "relaxation_energy_eV": 1.63, "mean_phonon_energy_meV": 48, "huang_rhys_factor": null, "classical_barrier_to_nonradiative_capture_eV": 4.63, "emission_peak_if_radiative_eV": 5.49, "emission_width_at_300_K_eV": 0.77}}, "structure": {"cell": {"a": 6.4, "c": 4.977}, "sites": [["Cs", "2d", "1/3", "2/3", 0.3023], ["Zr", "1a", 0, 0, 0], ["F", "6i", 0.1521, 0.8479, 0.7771]], "relaxed_in": "r²SCAN", "starting_structure": "a measured one from the Crystallography Open Database"}, "ground_state": {"method": "r²SCAN", "program": "our DFT code", "energy_above_hull_meV_per_atom": 0, "magnetic_order": "none"}, "notes_on_the_results": {"notes": ["Aligned by the mean electrostatic potential, HSE06's valence-band top lies 1.06 eV below r²SCAN's, and its conduction-band bottom 0.48 eV above r²SCAN's, whose gap is 7.68 eV with the supercell's settings. Unless it is said below, a deep level stays put while those edges move, so its depth changes by that edge's shift.", "At the level (+1/0) the electron is localised on a single Zr (one with 6 F neighbours). Its energy is taken from the orbital that it fills, in the distorted cell with that orbital empty, since r²SCAN would spread it out, and moves with the conduction-band bottom from r²SCAN to HSE06. It isn't known whether the defect can turn negative, since no starting structure put a second electron into the first one's distortion.", "At a charge of +1, it has 7 F at 2.50 to 2.66 Å, where Cs had 12 F at 3.10 to 3.30 Å (of which 5 F are now 3.50 to 3.99 Å away), and lies 0.6 Å off the site, and 2 F atoms have moved 0.7 to 0.8 Å towards the defect's site. At a charge of 0 the defect has the localised electron. 88% of its orbital is on one Zr. The Zr's 6 bonds to F, of 2.00 to 2.07 Å, lengthen by between 0.08 and 0.17 Å.", "At a charge of −1 it or the atoms near it can rearrange, but the best such structure that was found misses being stable by 0.48 eV where it comes nearest: it has 7 F at 2.38 to 2.85 Å, where Cs had 12 F at 3.10 to 3.30 Å (of which 5 F are now 3.43 to 4.06 Å away), and lies 0.6 Å off the site, and 2 F atoms have moved 1.2 to 1.3 Å towards the defect's site.", "At a charge of 0 the defect can capture a hole from the valence-band top, which frees 7.12 eV. The atoms then move, by 10.6 amu^½ Å in mass-weighted distance, and give 1.63 eV to phonons, so the emission peaks at 5.49 eV. Of that relaxation, 0.57 eV is the correction for the cell's size, mostly for the ions' polarisation beyond it. The motion and its forces are only those within the cell. By the forces that set off that motion, the phonons' mean energy is 48 meV, and so the Huang–Rhys factor is 34. That makes the band 0.66 eV wide at half its height in the cold, and 0.77 eV at 300 K. The two states' parabolas cross 4.6 eV up, which is the classical barrier to capture without light. Any error in HSE06's gap passes into these energies. Stiff modes rule the phonons' mean energy, and far softer ones the atoms' motion, so that Huang–Rhys factor can't be trusted. The hole is taken from its band's edge, though by this method it first traps itself in this crystal, by 1.92 eV, which would lower the zero-phonon line by as much. In our tests in GaN, this method's emission peaks were 0.15 to 0.9 eV too low.", "By this method an electron also traps itself in the perfect crystal, by 1.42 eV, so no more than the rest of its depth binds it to the defect.", "F₂ is taken as no richer than at 1000 K and 1 bar, and all else is at 0 K. With the Fermi level less than 6.00 eV above the valence-band top its energy is below zero, so it would form until it had pushed the Fermi level back.", "Only the nearest neighbours are listed, so longer bonds may be left out. HSE06 often makes so wide a gap too narrow, by a few tenths of an eV or, in the widest, by over 2 eV, so levels may lie further from one edge or both than is given, and one just inside the true gap may be missed. The edges' error also passes into the formation energies of charged states, and of those with a shallow or localised carrier.", "The remaining notes are on the crystal's structure and ground state.", "Learned potentials relaxed some other structures of this formula and put them higher, and DFT didn't calculate them, so one may still be lower."], "on_the_method": {"known_error": "Twenty donors' levels were 0.15 eV from measured ones on average, but the seven deeper than 0.1 eV were 0.4 off and the worst 1.4; formation energies were 0.5 eV off for Schottky and Frenkel pairs, nearly all in halides, and a like calculation of neutral oxygen vacancies was 0.8 eV off."}}, "run_times": {"this_property": ["Our DFT code, r²SCAN single point (9 atoms, 60 k-points): 10 s on 4 vCPUs (Intel Xeon).", "Our DFT code, HSE06 single point with band energies (9 atoms, 36 k-points, bands at 2 k-points): 24 s on 16 vCPUs (Intel Xeon).", "Our DFT code, r²SCAN single point with band energies (9 atoms, 150 k-points, bands at 4 k-points): 12 s on 4 vCPUs (Intel Xeon).", "Our DFT code, r²SCAN DFPT Γ-point phonons, permittivity and Born charges with their ground state (9 atoms, 60 k-points, further k-points of its own for the field's response): 15 s on 16 vCPUs (AMD EPYC).", "pydefect, finite-size charge corrections, 23 runs: 2 to 3 s each on 4 vCPUs, summing to 50 s.", "Its runs, timed or not, include those on the perfect crystal, and any on an element, but not those behind its hull of competing phases."]}}